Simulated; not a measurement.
{"material": "amorphous Ga₁O₁.₂₉N₀.₁₄ on GaN", "family": "amorphous insulators on GaN and silicon carbide", "design": {"channel": "GaN", "host": "Ga", "guest": null, "share": 0.1, "nitrogen": 0.1}, "what": "one cell of amorphous Ga₁O₁.₂₉N₀.₁₄", "formula": "Ga51N7O66", "method": "Quenched from the melt with the learned potential PET-MAD, which also gave the vibrations, and relaxed with its cell in r²SCAN (our DFT code). The gap with vibrations is from one snapshot, so its difference from the gap at rest is noisy. A gap is at Γ. It passes over one filled level for every 20 anions, and up to as many empty ones that are spread over fewer than ten atoms. The optical permittivity is from r²SCAN in VASP.", "check_against_measurements": {"summary": "Barriers for holes were compared with 18 photoemission values from three groups, mostly of simple oxides on GaN. A change of insulator within one group's values was 0.63 eV off, against 1.03 eV for predicting no change, but among the metal oxides alone it was hardly better than predicting no change. Barriers for electrons failed the same check (1.6 eV off, no better than no change), and oxynitrides, the interface's own dipole and the other properties are unchecked.", "properties": {"barrier for holes": {"bar": "missed, with an error in a change of 0.63 eV, where 0.5 was allowed and predicting no change gives 1.03", "least_change_taken_as_resolved": "0.65 eV"}}, "failed": {"barrier for electrons": "an error in a change of 1.63 eV, against a bar of 0.50 and 1.60 for predicting no change"}}, "known_limit": "Against 12 measured cases on GaN and SiC, ten of this method's conduction edges were within about 0.8 eV, as often high as low. MgO's was about 3 eV too low, and that of an oxide of Al and Ti 1.5 eV too high. So a change in the barrier for electrons between insulators was no better than predicting none.", "caveats": ["By our own rule, a cell is partly crystallised if its cations' strongest Bragg peak is over half a perfect crystal's. Glassy ones have 0.15 to 0.4 of it, and some lie between.", "The hybrid's gaps of these glasses can miss those of real films by about 2 eV either way. Silica's is 9.9 eV against a measured 8.9 (Afanas'ev and Stesmans, 2000), and MgO's barriers on GaN are 2.3 eV for holes and 0.1 for electrons, against a measured 1.2 and 2.8 (Supardan and colleagues, 2019)."], "quench_ps": 15.6, "partly_crystallised": false, "density_g_cm3": 5.092, "optical_permittivity_zz": 3.638, "gap_ev": {"r2scan": 2.484, "hse06": 3.533, "dielectric_dependent_pbe0": 4.502, "dielectric_dependent_pbe0_with_vibrations": 4.298}, "cations": {"Ga": {"anions_around": 4.451, "median_bond_angstrom": 1.903}}, "largest_force_left_ev_angstrom": 0.039, "structure_from_learned_potential": {"lattice_angstrom": [[11.539, 0.0, 0.0], [0.0, 11.539, 0.0], [0.0, 0.0, 11.539]], "sites_fractional": [["O", 0.9024, 0.6653, 0.7811], ["O", 0.4852, 0.4398, 0.6396], ["O", 0.1757, 0.4679, 0.4432], ["O", 0.77, 0.6029, 0.0051], ["Ga", 0.7089, 0.1315, 0.8837], ["O", 0.5135, 0.2147, 0.5802], ["Ga", 0.557, 0.7749, 0.7222], ["O", 0.6868, 0.0243, 0.6049], ["Ga", 0.0507, 0.3335, 0.9528], ["O", 0.5655, 0.3962, 0.21], ["O", 0.0235, 0.4412, 0.6326], ["O", 0.6428, 0.2312, 0.7736], ["Ga", 0.9959, 0.78, 0.7218], ["N", 0.1153, 0.9609, 0.4139], ["Ga", 0.4237, 0.3903, 0.9812], ["O", 0.5223, 0.9229, 0.7869], ["Ga", 0.4427, 0.7152, 0.4806], ["Ga", 0.1949, 0.7463, 0.1131], ["Ga", 0.2061, 0.5936, 0.8897], ["Ga", 0.988, 0.0824, 0.7933], ["Ga", 0.4496, 0.5483, 0.7571], ["Ga", 0.4638, 0.1728, 0.4272], ["Ga", 0.6111, 0.9372, 0.4911], ["Ga", 0.0081, 0.6959, 0.3003], ["O", 0.9706, 0.4752, 0.9896], ["Ga", 0.6461, 0.29, 0.3045], ["Ga", 0.8412, 0.2688, 0.107], ["O", 0.9897, 0.2602, 0.8158], ["Ga", 0.243, 0.3124, 0.4621], ["O", 0.4128, 0.2403, 0.0501], ["O", 0.043, 0.1054, 0.6325], ["Ga", 0.7501, 0.6176, 0.7131], ["O", 0.199, 0.3418, 0.0261], ["O", 0.8237, 0.0507, 0.8068], ["Ga", 0.4169, 0.4371, 0.2691], ["O", 0.0575, 0.4705, 0.2127], ["Ga", 0.833, 0.6706, 0.4532], ["Ga", 0.2484, 0.737, 0.6671], ["O", 0.0066, 0.9092, 0.8181], ["O", 0.0886, 0.7299, 0.5992], ["O", 0.2961, 0.926, 0.2782], ["O", 0.4825, 0.0086, 0.4288], ["Ga", 0.7709, 0.0884, 0.3506], ["Ga", 0.7825, 0.9339, 0.6975], ["N", 0.5789, 0.6297, 0.132], ["O", 0.7598, 0.1924, 0.2246], ["O", 0.229, 0.0975, 0.1699], ["O", 0.7955, 0.4213, 0.1548], ["O", 0.5231, 0.1801, 0.2652], ["O", 0.1619, 0.8859, 0.0359], ["O", 0.6042, 0.0671, 0.9873], ["Ga", 0.4562, 0.9313, 0.2905], ["Ga", 0.7914, 0.4237, 0.5059], ["O", 0.8955, 0.3669, 0.3933], ["O", 0.9047, 0.0891, 0.4338], ["N", 0.8247, 0.2822, 0.5973], ["O", 0.9109, 0.887, 0.612], ["O", 0.7241, 0.6804, 0.3301], ["N", 0.7741, 0.5752, 0.561], ["Ga", 0.299, 0.958, 0.0969], ["O", 0.1441, 0.083, 0.8427], ["Ga", 0.9214, 0.5218, 0.1344], ["Ga", 0.9472, 0.2345, 0.4891], ["Ga", 0.2043, 0.0666, 0.3327], ["O", 0.3005, 0.1623, 0.4145], ["Ga", 0.2681, 0.2416, 0.1285], ["Ga", 0.3776, 0.9857, 0.7777], ["N", 0.7953, 0.4596, 0.7922], ["Ga", 0.5711, 0.6516, 0.2913], ["O", 0.157, 0.7302, 0.8245], ["O", 0.7525, 0.2569, 0.9719], ["O", 0.3737, 0.4953, 0.1058], ["O", 0.9241, 0.6729, 0.1723], ["N", 0.4662, 0.5724, 0.3894], ["O", 0.9865, 0.5902, 0.4205], ["O", 0.1394, 0.4539, 0.8505], ["Ga", 0.1953, 0.1512, 0.7006], ["O", 0.2935, 0.7651, 0.4998], ["Ga", 0.0003, 0.9836, 0.5185], ["Ga", 0.2097, 0.8364, 0.3881], ["Ga", 0.0964, 0.5714, 0.5498], ["Ga", 0.6759, 0.1937, 0.6035], ["O", 0.0898, 0.2591, 0.4127], ["O", 0.3506, 0.7742, 0.1038], ["O", 0.2283, 0.5645, 0.6579], ["Ga", 0.4129, 0.288, 0.6883], ["Ga", 0.4446, 0.6635, 0.0372], ["O", 0.5967, 0.6203, 0.7717], ["Ga", 0.6872, 0.7313, 0.0522], ["O", 0.1666, 0.6052, 0.0482], ["O", 0.6682, 0.1781, 0.4323], ["Ga", 0.1734, 0.4192, 0.7017], ["O", 0.5627, 0.8001, 0.5558], ["O", 0.5576, 0.7796, 0.9651], ["O", 0.4648, 0.9848, 0.1391], ["Ga", 0.1587, 0.9037, 0.8694], ["Ga", 0.5165, 0.4521, 0.4876], ["O", 0.3623, 0.9754, 0.9437], ["Ga", 0.6857, 0.3647, 0.8611], ["O", 0.9876, 0.2435, 0.0707], ["N", 0.2485, 0.2951, 0.6318], ["Ga", 0.2009, 0.4681, 0.1318], ["O", 0.7201, 0.7953, 0.7334], ["O", 0.5829, 0.4267, 0.9674], ["Ga", 0.5198, 0.1371, 0.1129], ["O", 0.3549, 0.1312, 0.7321], ["Ga", 0.9059, 0.3612, 0.7178], ["O", 0.2552, 0.8976, 0.7293], ["O", 0.5022, 0.7912, 0.3368], ["O", 0.3722, 0.6011, 0.8999], ["Ga", 0.8768, 0.558, 0.8955], ["O", 0.4107, 0.6942, 0.6785], ["O", 0.4157, 0.3447, 0.4141], ["Ga", 0.5187, 0.9306, 0.9587], ["Ga", 0.6544, 0.487, 0.1016], ["O", 0.158, 0.7323, 0.2708], ["O", 0.7472, 0.856, 0.1244], ["O", 0.7087, 0.9417, 0.3569], ["Ga", 0.7817, 0.8202, 0.2704], ["O", 0.9055, 0.7994, 0.3763], ["O", 0.2701, 0.3593, 0.2434], ["O", 0.6553, 0.4025, 0.4241], ["O", 0.4002, 0.3872, 0.8239], ["Ga", 0.0449, 0.4169, 0.3618]]}, "structure_after_r2scan": {"lattice_angstrom": [[11.709, -0.036, 0.2], [-0.036, 11.421, -0.191], [0.2, -0.191, 11.491]], "sites_fractional": [["O", 0.8977, 0.6709, 0.7835], ["O", 0.4742, 0.442, 0.6363], ["O", 0.1726, 0.4663, 0.4418], ["O", 0.7694, 0.605, 0.0084], ["Ga", 0.7092, 0.1326, 0.8815], ["O", 0.5135, 0.2171, 0.5784], ["Ga", 0.5572, 0.7747, 0.717], ["O", 0.6851, 0.0243, 0.602], ["Ga", 0.0536, 0.3349, 0.9492], ["O", 0.5687, 0.3954, 0.2109], ["O", 0.0229, 0.4442, 0.6364], ["O", 0.6461, 0.2297, 0.7721], ["Ga", 0.9851, 0.7865, 0.7181], ["N", 0.1131, 0.9568, 0.4116], ["Ga", 0.4293, 0.3862, 0.9827], ["O", 0.5169, 0.9224, 0.7854], ["Ga", 0.44, 0.7148, 0.4861], ["Ga", 0.1944, 0.7464, 0.1162], ["Ga", 0.2123, 0.5914, 0.8947], ["Ga", 0.9886, 0.0824, 0.7951], ["Ga", 0.4513, 0.5493, 0.7582], ["Ga", 0.4592, 0.1744, 0.4279], ["Ga", 0.6106, 0.9374, 0.4853], ["Ga", 0.0126, 0.6987, 0.3077], ["O", 0.9715, 0.4797, 0.9853], ["Ga", 0.6478, 0.2881, 0.3041], ["Ga", 0.8404, 0.2708, 0.1029], ["O", 0.9873, 0.2629, 0.8129], ["Ga", 0.2402, 0.3119, 0.4611], ["O", 0.4137, 0.239, 0.0537], ["O", 0.0446, 0.0981, 0.6345], ["Ga", 0.7501, 0.6181, 0.7166], ["O", 0.1972, 0.3371, 0.0283], ["O", 0.8249, 0.0502, 0.8049], ["Ga", 0.4187, 0.4367, 0.2694], ["O", 0.0577, 0.4688, 0.2117], ["Ga", 0.8284, 0.6689, 0.4516], ["Ga", 0.247, 0.7352, 0.6726], ["O", 0.008, 0.9096, 0.8224], ["O", 0.0891, 0.7325, 0.6053], ["O", 0.2989, 0.9275, 0.2819], ["O", 0.4851, 0.0111, 0.4291], ["Ga", 0.7738, 0.0854, 0.344], ["Ga", 0.777, 0.9369, 0.6927], ["N", 0.5771, 0.6326, 0.1321], ["O", 0.7628, 0.1915, 0.2211], ["O", 0.2277, 0.0952, 0.1712], ["O", 0.7969, 0.4259, 0.1551], ["O", 0.5265, 0.1793, 0.2677], ["O", 0.163, 0.8847, 0.0405], ["O", 0.6038, 0.0685, 0.9846], ["Ga", 0.4562, 0.9319, 0.2901], ["Ga", 0.7888, 0.4218, 0.5061], ["O", 0.8965, 0.3663, 0.3902], ["O", 0.905, 0.0843, 0.4274], ["N", 0.8241, 0.282, 0.5948], ["O", 0.9082, 0.8873, 0.6119], ["O", 0.7243, 0.6768, 0.3285], ["N", 0.7718, 0.5757, 0.5616], ["Ga", 0.3016, 0.9546, 0.0993], ["O", 0.1405, 0.089, 0.8446], ["Ga", 0.9261, 0.5225, 0.1357], ["Ga", 0.9424, 0.2341, 0.4795], ["Ga", 0.2003, 0.0666, 0.3337], ["O", 0.2989, 0.1604, 0.4142], ["Ga", 0.2661, 0.2387, 0.1261], ["Ga", 0.374, 0.9875, 0.7818], ["N", 0.7954, 0.4625, 0.7918], ["Ga", 0.5718, 0.6541, 0.2928], ["O", 0.1649, 0.7265, 0.8326], ["O", 0.753, 0.2603, 0.9701], ["O", 0.376, 0.4956, 0.1065], ["O", 0.931, 0.6761, 0.1787], ["N", 0.467, 0.572, 0.3891], ["O", 0.9871, 0.591, 0.424], ["O", 0.1495, 0.4493, 0.8524], ["Ga", 0.1933, 0.1492, 0.6998], ["O", 0.2937, 0.7692, 0.5045], ["Ga", 0.9968, 0.9835, 0.5159], ["Ga", 0.215, 0.8369, 0.3928], ["Ga", 0.0938, 0.5731, 0.5515], ["Ga", 0.6744, 0.1938, 0.6003], ["O", 0.0891, 0.2553, 0.4086], ["O", 0.3482, 0.7763, 0.1028], ["O", 0.2251, 0.5654, 0.6522], ["Ga", 0.4068, 0.2875, 0.6867], ["Ga", 0.4462, 0.6631, 0.0401], ["O", 0.5948, 0.6214, 0.7694], ["Ga", 0.6832, 0.7352, 0.0508], ["O", 0.1703, 0.6014, 0.0531], ["O", 0.675, 0.1779, 0.4305], ["Ga", 0.1699, 0.4208, 0.6982], ["O", 0.5639, 0.8005, 0.5524], ["O", 0.5579, 0.7814, 0.9669], ["O", 0.4656, 0.9841, 0.1389], ["Ga", 0.155, 0.8977, 0.8744], ["Ga", 0.5142, 0.4529, 0.4858], ["O", 0.364, 0.9812, 0.9472], ["Ga", 0.6878, 0.3657, 0.8606], ["O", 0.9853, 0.245, 0.0641], ["N", 0.2467, 0.2935, 0.63], ["Ga", 0.2045, 0.4665, 0.1347], ["O", 0.7169, 0.7976, 0.7313], ["O", 0.5845, 0.427, 0.9695], ["Ga", 0.5187, 0.1376, 0.1139], ["O", 0.3505, 0.129, 0.7271], ["Ga", 0.905, 0.3601, 0.7161], ["O", 0.2538, 0.897, 0.7349], ["O", 0.4996, 0.793, 0.3384], ["O", 0.3752, 0.6028, 0.9008], ["Ga", 0.8768, 0.5611, 0.8962], ["O", 0.4111, 0.6931, 0.6748], ["O", 0.414, 0.3443, 0.4131], ["Ga", 0.517, 0.9318, 0.9552], ["Ga", 0.6573, 0.4893, 0.1027], ["O", 0.1619, 0.7294, 0.2752], ["O", 0.7547, 0.8549, 0.1232], ["O", 0.7119, 0.9375, 0.3526], ["Ga", 0.7904, 0.8123, 0.2652], ["O", 0.9025, 0.7994, 0.3806], ["O", 0.2715, 0.3601, 0.2438], ["O", 0.6546, 0.4017, 0.4266], ["O", 0.4064, 0.3819, 0.8269], ["Ga", 0.0454, 0.4162, 0.3603]]}, "run_times": ["r²SCAN and HSE06 on the channel's crystal in our DFT code (4 atoms): 11 s on 16 vCPUs (Intel Xeon).", "melt, quench and vibrations of the glass with PET-MAD, 6 runs (124 atoms): 2,705 to 3,780 s each on 4 vCPUs (AMD EPYC).", "r²SCAN relaxation of the glass in our DFT code, 6 runs (124 atoms): 162 to 2,187 s each on 16 vCPUs (AMD EPYC, Intel Xeon).", "levels of the glass in our DFT code, once with HSE06 and twice with dielectric-dependent PBE0, 6 runs (124 atoms): 413 to 1,172 s each on 16 vCPUs (AMD EPYC, Intel Xeon).", "melt and quench of the insulator on the channel with PET-MAD, 10 runs (310 atoms): 1,647 to 2,673 s each on 16 vCPUs (AMD EPYC).", "r²SCAN relaxation of the stack in our DFT code, 10 runs (400 atoms): 350 to 1,245 s each on 16 vCPUs (AMD EPYC, Intel Xeon)."]}